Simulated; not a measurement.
{"title": "HCl breaking the Ge–Ge back bond of (*Ge)(*Si)GeCl₂, on Si₀.₅Ge₀.₅(100)-(2×1), with one Cl on each dimer atom (after 1 Cl₂), at site 5", "sort": "cleavage of a back bond", "process": "chemical etching, by neutral molecules or atoms in a vacuum, with no ions, light or solvent", "equation": "(*Ge)(*Si)GeCl₂ + HCl(g) → (*Si)GeCl₃ + *GeH", "notation": "A star marks an atom that is bound to the rest of the solid, a dot a dangling bond, and (g) one molecule or atom in the gas.", "surface": "Si₀.₅Ge₀.₅(100)-(2×1), with one Cl on each dimer atom. The surface had already been through (*Ge)(*Si)(*SiCl)GeCl + Cl₂(g) → (*Ge)(*Si)GeCl₂ + *SiCl₂. Each earlier step gave the lowest such product that a search found, whatever its barrier.", "molecules": ["HCl, hydrogen chloride"], "series": [{"series": "A molecule breaks one of a surface atom's bonds (the proton's relay: none; the surface: Si₀.₅Ge₀.₅(100)-(2×1), with one Cl on each dimer atom; the site: 5; the bond: to *Ge (a back bond); the atom's end groups: Cl₂; the atom's bonds to the solid: 2; the earlier steps: 1 × Cl₂)", "what_changes": "the etchant", "here": "HCl"}, {"series": "A molecule breaks one of a surface atom's bonds (the etchant: HCl; the proton's relay: none; the surface: Si₀.₅Ge₀.₅(100)-(2×1), with one Cl on each dimer atom; the site: 5; the atom's end groups: Cl₂; the atom's bonds to the solid: 2; the earlier steps: 1 × Cl₂; the kind of bond: one to the solid)", "what_changes": "the bond", "here": "to *Ge (a back bond)"}, {"series": "A molecule breaks one of a surface atom's bonds (the etchant: HCl; the proton's relay: none; the atom's end groups: Cl₂; the atom's bonds to the solid: 2; the earlier steps: 1 × Cl₂; the kind of bond: one to the solid)", "what_changes": "the surface and its site, and where an atom has unlike bonds the one that breaks", "here": "Si₀.₅Ge₀.₅(100)-(2×1), with one Cl on each dimer atom; site 5; (*Ge)(*Si)GeCl₂; bond to *Ge (a back bond)"}, {"series": "A molecule breaks one of a surface atom's bonds (the etchant: HCl; the proton's relay: none; the surface: Si₀.₅Ge₀.₅(100)-(2×1), with one Cl on each dimer atom; the site: 5; the atom's end groups at first: Cl; the kind of bond: one to the solid; the earlier steps' gas: Cl₂)", "what_changes": "the number of earlier steps on that atom, and where an atom has unlike bonds the one that breaks", "here": "1, (*Ge)(*Si)GeCl₂, bond to *Ge (a back bond)"}, {"series": "A molecule breaks one of a surface atom's bonds (the etchant: HX; the proton's relay: none; the surface: Si₀.₅Ge₀.₅(100)-(2×1), with one X on each dimer atom; the site: atom 54, (*Ge)(*Si)GeX₂; the bond: to *Ge (a back bond); the atom's end groups: X₂; the atom's bonds to the solid: 2; the earlier steps: 1 × X₂)", "what_changes": "the halogen X", "here": "Cl"}], "method": {"slab": "The slab was cut from the bulk crystal, with 7 atomic layers and an H-capped back. The lowest 2 layers and their H are held. For this record DFT relaxed all but the 32 held atoms of the slab's 82 (Ge₂₈Si₂₈H₁₆Cl₁₀), in a periodic cell of 11.07 by 11.07 Å at 90° (1.22 nm²) that is 27.5 Å high. The cell's sides and the held atoms' places were set beforehand, with our DFT code, another plane-wave PAW code.", "dft": "Plane-wave PAW DFT in VASP 6.6.1, with a cutoff of 500 eV, a 2×2 mesh of k-points shifted from Γ by 0.5 and 0.5 of a step, Gaussian smearing of 0.01 eV and a dipole correction. Each gas is one molecule in a box, at the same cutoff. The PAW datasets are VASP's Cl_h, Ge_GW, Ge_d, H_GW and Si, whose projectors are applied in real space on slabs. Of an element's two, the one with the d shell as valence is for its atoms in the bonds that the search named, those that leave, those bound to N, O or F before the step, and a gas's. Structures were converged on r²SCAN+rVV10's own forces, to 0.03 eV/Å unless a doubt says otherwise, by our optimiser, in which a learned potential only chooses the next point. Each energy is then a single point from a fresh start, with its total moment held at a whole number. Where a closed shell on a slab had orbitals that polarise easily, or a narrow gap, a start with opposed moments was tried too, and a triplet if that won, if the gap was narrow or, in r²SCAN+rVV10, if one atom had filled and empty levels close together. A molecule with a small gap was tried at other total moments. Other methods began from r²SCAN+rVV10's moments, and on a slab kept an open shell's total. The lowest state is given, and that search can miss a lower one. The values in HSE06-D3(BJ), rev-vdW-DF2 and RPBE are such single points on r²SCAN+rVV10's structures, and not those methods' own minima or saddles. RPBE has no dispersion term, so can put a state that dispersion binds, as it does a large adsorbed molecule, far too high. Short launches in RPBE start each run, seed its spins, and print the charges of r²SCAN+rVV10's orbitals, which they then hold still. Their energies and forces, of which VASP can warn, aren't used. HSE06's exact exchange is on VASP's coarser grid (PRECFOCK = Fast), which by an estimate puts about 1% of such cases off by 0.02 to 0.05 eV, or over 10% of a small value.", "search": "Paths were searched with the potential PET-MAD (PET-MAD-S 1.6, learned from r²SCAN without spin), with D3(BJ) added. From 1 choice of reacting atoms it relaxed 96 poses with the bonds half made, tried to climb from 2 of them to saddles, and drove the bonds from 10 other starts, and found 10 paths, repeats included. 3 of the lowest paths were then tried in DFT. The record gives one that runs downhill from the gas if there is one, and otherwise the lowest, preferring those without side reactions. Each saddle has a negative curvature in DFT, and was followed down on both sides. A lower path, or another reaction altogether, may exist. Any barrier between the gas and the path's start wasn't searched for in DFT. Beside those counts, a second search from 22 new starts, with another learned potential, offered DFT two further paths. The path that is given came from it. The lowest product was also sought by a second search, from new starts.", "clusters": "A value “on a cluster” is the slab's in HSE06-D3(BJ), plus the named method's less HSE06-D3(BJ)'s on H13Cl3Ge4Si2, which is cut from each structure around the reacting atoms, with H on its 12 cut bonds. A gas is its own cluster. Those runs are PySCF's, all-electron and scalar-relativistic (X2C), with density fitting and no counterpoise correction. The functionals are in x2c-TZVPPall with added diffuse functions, and the VV10 and rVV10 terms are evaluated on densities that were converged without them. Whatever the cluster leaves out, such as most of a molecule's binding by dispersion, stays the hybrid's. As a test of the cut, the change from r²SCAN+rVV10 to HSE06-D3(BJ) in the barrier differs by 0.02 eV between cluster and slab, or 2% of that value. In six steps of deposition, ωB97M-V's values on a cluster lay a mean 0.07 eV (6%) from its values on the whole slab in our DFT code, mostly binding more, and 0.19 eV (25%) for one adsorption.", "zero_point_terms": "They are harmonic, from the vibrations of 10 atoms at and around the reacting bonds, with all the others held. DFT's are from central differences of 0.03 Å, which soften the turning of an X–H, so that a free H₂'s or HF's reads up to about 200i cm⁻¹. "}, "known_errors": ["Where 17 saddles from the same search were set against experiments, mostly for small molecules on silicon and metals, r²SCAN+rVV10's energy from the gas was off by 0.38 eV on average (70% of their mean size), and too low in 16. Against seven measured activation energies of eliminations from silanes, halodisilanes and germanes in the gas, r²SCAN+rVV10 with zero-point terms was off by 0.18 eV on average (8%), and missed our mark on the changes between like reactions (0.28 eV off, or about 100% of their mean size). On those molecules ωB97M-V (7%) and CCSD(T) (5%) met our marks. The highest step of one atom's removal didn't predict the measured activation energies of eight whole etches of Si and SiO₂, and missed our mark. Three of those, all by halogens or their atoms, had a stage for which no path to a stable product was found, and the other five were off by 0.8 eV on average (about 80%). These checks, and any counts of repeated searches, are from calculations in our DFT code, another code. The quickest 26 of 28 steps that were searched afresh in both codes had the same sort of outcome, though in one a search found only a part of the path. Their r²SCAN+rVV10 barriers and other energies differed by a mean 0.018 eV (under 2%), and by at most 0.05 eV but for two reaction energies (0.13 and 0.28 eV), whose searches probably found different products. The other 2 weren't compared.", "In a random 44 steps with a whole barrier, a harder search from another seed moved that by a mean 0.04 eV (3%), and lowered no highest saddle by over 0.05 eV, but in two it found only a barrier 0.3 or 0.5 eV (5 or 48%) higher. Of eight with a partial or stray path, it lowered one by 1.05 eV (75% of those barriers' mean). Of 11 with no barrier, it gave a saddle in one. ", "Energies are electronic ones, extrapolated to no smearing, with no zero-point, thermal or entropy terms and no spin–orbit coupling. They hold for this slab and coverage, and the slab's size wasn't varied for this case.", "A surface that earlier steps prepared may not be in its lowest form. "], "doubts": ["The alloy is one random arrangement, with each layer half Ge and every dimer Si–Ge, whereas Ge gathers at a real face.", "Some of these results are doubtful; see the notes after them."], "reacting_bonds": {"mechanism_searched": "The reacting Ge atom gains Cl, and the Ge atom from which it parts gains H.", "site_and_mechanism": "directly", "bonds_to_form": ["Ge54–Cl83", "Ge46–H84"], "bonds_to_break": ["Cl83–H84", "Ge54–Ge46"]}, "outcome": "One saddle was found on the path.", "values": [{"quantity": "barrier", "definition": "The energy of the saddle less that of the adsorbed complex. The path itself starts 0.16 eV above the latter, and no barrier between those two was calculated.", "eV": {"r²SCAN+rVV10": 1.49, "HSE06-D3(BJ)": 1.6, "rev-vdW-DF2": 1.31, "RPBE": 1.72, "ωB97M-V on a cluster": 1.73}, "agreement": "The slab's 3 methods with dispersion span 0.29 eV, or 19% of r²SCAN+rVV10's value.", "zero_point_term_to_add_eV": {"r²SCAN+rVV10": -0.02}}, {"quantity": "saddle's energy from the gas", "definition": "The energy of the saddle less that of the reactants apart. It's negative where the saddle lies below the gas's level.", "eV": {"r²SCAN+rVV10": 1.32, "HSE06-D3(BJ)": 1.44, "rev-vdW-DF2": 1.15, "RPBE": 1.79, "ωB97M-V on a cluster": 1.57}, "agreement": "The slab's 3 methods with dispersion agree on the sign, and span 0.29 eV, or 22% of r²SCAN+rVV10's value. RPBE, without dispersion, has the same sign as r²SCAN+rVV10.", "zero_point_term_to_add_eV": {"r²SCAN+rVV10": 0.0}}, {"quantity": "reverse barrier", "definition": "The energy of the saddle less that of the path's end.", "eV": {"r²SCAN+rVV10": 1.69, "HSE06-D3(BJ)": 1.73, "rev-vdW-DF2": 1.33, "RPBE": 1.29, "ωB97M-V on a cluster": 1.98}, "agreement": "The slab's 3 methods with dispersion span 0.40 eV, or 24% of r²SCAN+rVV10's value.", "zero_point_term_to_add_eV": {"r²SCAN+rVV10": -0.06}}, {"quantity": "largest rise", "definition": "Each method's own largest rise from one state to a later one, between the reactants and the products, among the states that it calculated. In r²SCAN+rVV10 it's from the adsorbed complex to the saddle.", "eV": {"r²SCAN+rVV10": 1.49, "HSE06-D3(BJ)": 1.6, "rev-vdW-DF2": 1.31, "RPBE": 1.79, "ωB97M-V on a cluster": 1.73}, "agreement": "The slab's 3 methods with dispersion span 0.29 eV, or 19% of r²SCAN+rVV10's value.", "zero_point_term_to_add_eV": {"r²SCAN+rVV10": -0.02}}, {"quantity": "adsorption energy", "definition": "The energy of the adsorbed complex less that of the reactants apart. It's negative where the gas binds, before it reacts. Only places near the reacting sites were searched.", "eV": {"r²SCAN+rVV10": -0.17, "HSE06-D3(BJ)": -0.17, "rev-vdW-DF2": -0.16, "RPBE": 0.07, "ωB97M-V on a cluster": -0.16}, "agreement": "The slab's 3 methods with dispersion agree on the sign, and span 0.01 eV, or 6% of r²SCAN+rVV10's value. RPBE, without dispersion, has the opposite sign to r²SCAN+rVV10.", "zero_point_term_to_add_eV": {"r²SCAN+rVV10": 0.03}}, {"quantity": "reaction energy", "definition": "The energy of the path's end less that of the reactants apart. It's negative where the step releases energy. The product is the minimum in which this path ends, and may not be the lowest.", "eV": {"r²SCAN+rVV10": -0.38, "HSE06-D3(BJ)": -0.3, "rev-vdW-DF2": -0.18, "RPBE": 0.5, "ωB97M-V on a cluster": -0.41}, "agreement": "The slab's 3 methods with dispersion agree on the sign, and span 0.20 eV, or 53% of r²SCAN+rVV10's value. RPBE, without dispersion, has the opposite sign to r²SCAN+rVV10.", "zero_point_term_to_add_eV": {"r²SCAN+rVV10": 0.06}}], "rate_constants": {"about": "log₁₀ of rates in s⁻¹ over one saddle at one site, by harmonic transition-state theory. Each takes its method's energies, and r²SCAN+rVV10's quantum vibrations of the atoms that the zero-point terms cover, with those under 50 cm⁻¹ raised to that. The spread is that of the methods with dispersion. It isn't the whole error, since tunnelling, other paths, anharmonic motion and the other atoms' entropy are left out. None is given where a barrier is too low for the theory, or from a molecule that the method binds by under 3kT. They haven't been checked against measurements, and aren't rates of growth or etching.", "tables": [{"of": "From the gas over the saddle. It's for a free site and an ideal gas at 1 Torr, and holds while adsorbed molecules mostly desorb again. None is given where they would mostly fill the site.", "rates": [{"celsius": 25, "log10_per_second": {"r²SCAN+rVV10": -19.1, "HSE06-D3(BJ)": -21.1, "rev-vdW-DF2": -16.3, "RPBE": -27.1, "ωB97M-V on a cluster": -23.4}, "spread_in_decades": 7.1}, {"celsius": 250, "log10_per_second": {"r²SCAN+rVV10": -9.4, "HSE06-D3(BJ)": -10.5, "rev-vdW-DF2": -7.8, "RPBE": -13.9, "ωB97M-V on a cluster": -11.8}, "spread_in_decades": 4.0}, {"celsius": 600, "log10_per_second": {"r²SCAN+rVV10": -4.1, "HSE06-D3(BJ)": -4.8, "rev-vdW-DF2": -3.1, "RPBE": -6.8, "ωB97M-V on a cluster": -5.5}, "spread_in_decades": 2.4}]}, {"of": "From the adsorbed complex over the saddle. The molecule can desorb instead, so this doesn't rank gases by how readily they react.", "rates": [{"celsius": 25, "log10_per_second": {"r²SCAN+rVV10": -12.8, "HSE06-D3(BJ)": -14.7, "rev-vdW-DF2": -9.7, "RPBE": null, "ωB97M-V on a cluster": -16.8}, "spread_in_decades": 7.1}, {"celsius": 250, "log10_per_second": {"r²SCAN+rVV10": -2.2, "HSE06-D3(BJ)": -3.3, "rev-vdW-DF2": null, "RPBE": null, "ωB97M-V on a cluster": null}}]}, {"of": "Backwards from the path's end over the saddle.", "rates": [{"celsius": 25, "log10_per_second": {"r²SCAN+rVV10": -14.4, "HSE06-D3(BJ)": -15.1, "rev-vdW-DF2": -8.3, "RPBE": -7.5, "ωB97M-V on a cluster": -19.2}, "spread_in_decades": 10.9}, {"celsius": 250, "log10_per_second": {"r²SCAN+rVV10": -2.1, "HSE06-D3(BJ)": -2.5, "rev-vdW-DF2": 1.3, "RPBE": 1.8, "ωB97M-V on a cluster": -4.9}, "spread_in_decades": 6.2}, {"celsius": 600, "log10_per_second": {"r²SCAN+rVV10": 4.4, "HSE06-D3(BJ)": 4.2, "rev-vdW-DF2": 6.5, "RPBE": 6.8, "ωB97M-V on a cluster": 2.8}, "spread_in_decades": 3.7}]}]}, "notes": ["A separate search over sites and conformers found no product of this equation alone that lies more than 0.05 eV below this path's."], "states": {"about": "All of these are r²SCAN+rVV10's, unless a key names another method. An atom's number is its place in the cell, and a bonded neighbour is any atom within about 1.3 times the sum of the covalent radii, which at a saddle can be a mere contact. Energies count from the surface before the step, with any arriving gas far away. An imaginary wavenumber is from DFT's curvature along a direction that the optimiser's model gave, so its size is roughly a lower limit. Stiff vibrations are the harmonic ones above 1300 cm⁻¹, of the atoms around the reacting bonds alone. A slab's gap and edges are those of the whole thin slab at its k-points, surface states and underside included, so they aren't the material's own. Those points omit Γ, so they can overstate even the slab's gap, and serve only to compare states. Where a molecule has no bound empty level, its LUMO is a state of its box. The dipole is the whole cell's, and is positive where its positive end is on top. Bader's charges are left out where their basins were doubtful, and on a slab with covalent bonds between like atoms, where their signs can mislead. Hirshfeld's are on another scale, and are usually several times smaller. ", "in_order": [{"state": "the surface before the step", "is": "a minimum", "lengths_Å": {"Ge54–Ge46": 2.52}, "bonded_neighbours_Å": {"Ge46": "Si53 2.41, Ge33 2.43, Ge38 2.49, Ge54 2.52", "Ge54": "Cl81 2.18, Cl78 2.27, Si43 2.44, Ge46 2.52"}, "hirshfeld_charges_e": {"Ge46": -0.01, "Ge54": 0.22}, "gap_eV": {"r²SCAN+rVV10": 1.42, "HSE06-D3(BJ)": 1.84}, "band_edges_from_the_vacuum_eV": {"r²SCAN+rVV10": {"highest_filled": -6.28, "lowest_empty": -4.86}, "HSE06-D3(BJ)": {"highest_filled": -6.57, "lowest_empty": -4.72}}, "dipole_e_Å": -0.9}, {"state": "the arriving gas", "is": "a molecule of HCl", "lengths_Å": {"Cl83–H84": 1.28}, "stiff_vibrations_per_cm": [2979], "bonded_neighbours_Å": {"Cl83": "H84 1.28", "H84": "Cl83 1.28"}, "hirshfeld_charges_e": {"Cl83": -0.11, "H84": 0.11}, "homo_lumo_gap_eV": {"r²SCAN+rVV10": 7.79, "HSE06-D3(BJ)": 8.3}}, {"state": "the adsorbed complex", "is": "a minimum off the path, the lowest that was found with the gas whole, which may lie at another site", "energy_eV": -0.17, "lengths_Å": {"Cl83–H84": 1.28, "H84–Cl80": 2.55, "Cl83–Cl81": 3.54}, "stiff_vibrations_per_cm": [2901], "bonded_neighbours_Å": {"Cl80": "Ge56 2.18", "Cl81": "Ge54 2.18", "Cl83": "H84 1.28", "H84": "Cl83 1.28"}, "hirshfeld_charges_e": {"Cl80": -0.11, "Cl81": -0.12, "Cl83": -0.12, "H84": 0.06}, "gap_eV": {"r²SCAN+rVV10": 1.43, "HSE06-D3(BJ)": 1.85}, "dipole_e_Å": -1.09}, {"state": "the path's start", "is": "a minimum", "energy_eV": -0.02, "lengths_Å": {"Ge54–Cl83": 4.7, "Ge46–H84": 4.8, "Cl83–H84": 1.28, "Ge54–Ge46": 2.48}}, {"state": "the saddle", "is": "a saddle", "energy_eV": 1.32, "lengths_Å": {"Ge54–Cl83": 2.57, "Ge46–H84": 2.58, "Cl83–H84": 1.31, "Ge54–Ge46": 3.62}, "angles_deg": {"H84–Cl83–Ge54": 93, "Ge46–Ge54–Cl83": 71, "Cl83–H84–Ge46": 143, "Ge54–Ge46–H84": 54}, "imaginary_wavenumber_per_cm": 224, "stiff_vibrations_per_cm": [2496], "bonded_neighbours_Å": {"Ge46": "Si53 2.41, Ge33 2.45, Ge38 2.49", "Ge54": "Cl78 2.16, Cl81 2.17, Cl83 2.57, Si43 2.52", "Cl83": "H84 1.31, Ge54 2.57", "H84": "Cl83 1.31"}, "hirshfeld_charges_e": {"Ge46": -0.11, "Ge54": 0.25, "Cl83": 0.07, "H84": 0.07}, "gap_eV": {"r²SCAN+rVV10": 0.58, "HSE06-D3(BJ)": 0.89}, "dipole_e_Å": -0.7}, {"state": "the path's end", "is": "a minimum", "energy_eV": -0.38, "lengths_Å": {"Ge54–Cl83": 2.16, "Ge46–H84": 1.53, "Cl83–H84": 2.74, "Ge54–Ge46": 4.04}, "stiff_vibrations_per_cm": [2069], "bonded_neighbours_Å": {"Ge46": "H84 1.53, Si53 2.37, Ge33 2.40, Ge38 2.42", "Ge54": "Cl81 2.15, Cl83 2.16, Cl78 2.16, Si43 2.47", "Cl83": "Ge54 2.16", "H84": "Ge46 1.53"}, "hirshfeld_charges_e": {"Ge46": 0.02, "Ge54": 0.27, "Cl83": -0.09, "H84": -0.09}, "gap_eV": {"r²SCAN+rVV10": 1.64, "HSE06-D3(BJ)": 2.06}, "dipole_e_Å": -0.93}]}, "structures": {"about": "Positions in Å of the reacting groups and the atoms that hold them, with the vacuum along +z. The minima and saddles are r²SCAN+rVV10's. The slab is periodic in its plane, so two bonded atoms may be printed a cell apart.", "the path's start": "Ge33 2.68 5.54 12.67; Ge38 -0.06 8.41 12.39; Si43 4.33 9.72 13.82; Ge46 1.21 7.09 13.97; Si53 -0.59 6.12 15.20; Ge54 2.84 8.49 15.22; Cl78 3.32 6.84 16.54; Cl81 2.87 10.09 16.75; Cl83 1.47 7.93 19.68; H84 2.15 7.58 18.65", "the saddle": "Ge33 2.61 5.52 12.57; Ge38 0.10 8.29 12.49; Si43 4.25 9.88 13.98; Ge46 1.60 7.14 14.10; Si53 -0.36 6.05 14.99; Ge54 3.71 9.07 16.31; Cl78 5.71 8.37 16.73; Cl81 3.37 10.37 18.01; Cl83 2.65 7.14 17.65; H84 2.02 6.68 16.60", "the path's end": "Ge33 2.73 5.46 12.50; Ge38 -0.03 8.33 12.32; Si43 4.22 9.82 14.10; Ge46 1.34 6.96 13.76; Si53 -0.39 6.05 15.10; Ge54 3.85 8.80 16.33; Cl78 5.95 8.42 16.64; Cl81 3.38 9.94 18.09; Cl83 2.90 6.91 16.71; H84 2.33 8.01 14.26"}, "notes_on_the_results": {"doubts": ["The layer is crowded, with a Cl of the reacting atom 3.04 Å from another atom's, and the energies include that strain or its relief."]}, "run_times": ["search for the lowest product with the learned potential PET-MAD and D3(BJ), 2 runs (82 to 84 atoms): 175 to 259 s each on 16 vCPUs (AMD EPYC).", "relaxations with the learned potential PET-MAD and D3(BJ) (82 atoms): 155 s on 8 vCPUs (AMD EPYC).", "search for the step's paths with the learned potential PET-MAD and D3(BJ) (84 atoms): 1,063 s on 16 vCPUs (Intel Xeon).", "starts for a second search with the learned potential PET-MAD and D3(BJ) (84 atoms): 259 s on 8 vCPUs (AMD EPYC).", "searches for saddles and their ends with a learned potential, and not DFT (84 atoms): 54 s on one shared H100.", "single points on a second search's paths with the learned potential PET-MAD and D3(BJ) (84 atoms): 82 s on 4 vCPUs (AMD EPYC).", "first guesses at the step's saddles with the learned potential PET-MAD and D3(BJ) (84 atoms): 317 s on 16 vCPUs (AMD EPYC).", "relaxations with a learned potential, and not DFT (84 atoms): 30 s on one shared H100.", "checks of the proposed structures with the learned potential PET-MAD and D3(BJ) (84 atoms): 25 s on 8 vCPUs (AMD EPYC).", "single points of a molecule or a capped cluster in HSE06-D3(BJ), ωB97M-V, r²SCAN+rVV10, in a triple-zeta basis, in PySCF, 4 runs (20 to 22 atoms): 202 to 280 s each on 16 vCPUs (AMD EPYC, Intel Xeon).", "single points of a molecule or a capped cluster in HSE06-D3(BJ), ωB97M-V, r²SCAN+rVV10, in a triple-zeta basis, in PySCF (2 atoms): 6 s on 8 vCPUs (AMD EPYC)."]}